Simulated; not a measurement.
{"formula": "Sc3AlC", "space_group": "Pm-3m", "property": "Raman spectrum", "method": {"name": "harmonic modes at Γ, from force constants by perturbation theory in r²SCAN", "program": "Our DFT code, with our own scripts for the modes and their symmetries", "known_error": "In our tests on 8 metals, half of 23 measured Raman lines were met within 2.1%, but three were 13 to 15% off."}, "notes": ["The k-points can move a metal's low modes far: in our tests a denser mesh raised one by half in one metal, and made a large imaginary one real in another."], "structure": {"cell": {"a": 4.502}, "sites": [["Sc", "3c", 0, 0.5, 0.5], ["Al", "1a", 0, 0, 0], ["C", "1b", 0.5, 0.5, 0.5]], "relaxed_in": "r²SCAN", "starting_structure": "a calculated one from the Materials Project"}, "values": {"lines_allowed_by_symmetry": 0, "strongest_line_cm-1": null, "strongest_line_percent_of_area": null, "strongest_line_efficiency_1e-9_per_cm_per_sr": 0, "total_efficiency_1e-9_per_cm_per_sr": 0, "lines": [], "optical_modes_by_where_symmetry_allows_them": {"infrared": "3T1u", "neither Raman nor infrared": "T2u"}}, "ground_state": {"method": "r²SCAN", "program": "our DFT code", "energy_above_hull_meV_per_atom": 0, "magnetic_order": "none"}, "repeats": [{"of": "the Raman spectrum", "report": ["Where the record gives no value, any figure that this repeat has for it isn't a value either.", "The force constants were calculated again, by displacements in VASP with r²SCAN, on the first calculation's structure, with no atom relaxed again. The highest mode lies at 470 cm⁻¹. There is no Raman line."]}], "notes_on_the_results": {"notes": ["There is no first-order Raman line. Weaker scattering by pairs of phonons isn't calculated.", "A separate calculation of its harmonic spectrum, by frozen waves, found no imaginary mode at its own wavevectors."]}, "run_times": {"this_property": ["Our DFT code, r²SCAN DFPT Γ-point phonons with their ground state (5 atoms, 11×11×11 k-mesh): 90 s on 16 vCPUs (AMD EPYC)."]}}